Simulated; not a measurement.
{"formula": "K3Bi2ScSe6", "space_group": "C2/m", "property": "orbital make-up of the electronic states", "method": {"name": "r²SCAN+rVV10, with Löwdin's projections of the states", "program": "our DFT code", "known_error": "In our tests on 61 crystals, our DFT code and VASP agreed within 0.05 eV on a centre and 1 point on a share nine times in ten, but another choice of orbitals often changes a share by 10 to 60% of itself, and typically moves a centre by 0.1 eV, or by 0.3 for an early metal's d and 0.7 for a metal's p."}, "notes": ["Our DFT code projects the states on free atoms' orbitals, made orthogonal by Löwdin's method, and our own script averages over energy, so counts and shares are approximate.", "A shell's centre is the mean energy of the middle 80% of its filled states, over all its element's atoms, and its marks are the means around their 10% and 90% points. Its count includes its share of the bonds, so a formally empty shell has one too.", "Energies are from the valence-band top, and states are counted down to −17 eV. A shell may have gaps between its marks, so its centre is a mean and needn't be a level. Weight in a distant band can pull a mark far out, and the centre too.", "The shares of the highest filled and the lowest empty state are means over any states that are degenerate with them. Those within 0.3 eV can differ, since a flatter band nearby can outweigh that state.", "The rest of the states lies in shells that aren't named, such as most elements' outer s, or in no orbital, as between the atoms. Most metals' empty p shells aren't projected on, so their neighbours' counts and shares take in part of that weight.", "The d shell of Sc is wide enough to take in part of the neighbours' states, so its weight in the filled states can be too high.", "These states are calculated without spin–orbit coupling, which would split Bi 6p and Se 4p.", "The remaining notes are on the crystal's structure and ground state.", "Without spin–orbit coupling, the gap in r²SCAN+rVV10 of a compound of Pb, Bi or Po can be far wider than the real one, as it is in PbTe and Bi₂Te₃.", "With spin–orbit coupling a gap in r²SCAN+rVV10 is usually too narrow, so it needn't be nearer the real one than the gap without."], "structure": {"cell": {"a": 7.243, "b": 12.543, "c": 7.923, "beta": 107.78}, "sites": [["K", "2a", 0, 0, 0], ["K", "4g", 0, 0.327, 0], ["Bi", "4h", 0, 0.1658, 0.5], ["Sc", "2d", 0, 0.5, 0.5], ["Se", "4i", 0.2561, 0, 0.7095], ["Se", "8j", 0.226, 0.3429, 0.7071]], "relaxed_in": "r²SCAN+rVV10", "starting_structure": "a calculated one from the Alexandria database"}, "values": {"filled_shells": {"K 3p": {"electrons_per_atom": 6.0, "centre_eV": -13.44, "lower_mark_eV": -13.6, "upper_mark_eV": -13.1}, "Bi 6s": {"electrons_per_atom": 2.0, "centre_eV": -9.85, "lower_mark_eV": -13.0, "upper_mark_eV": -3.1}, "Bi 6p": {"electrons_per_atom": 2.2, "centre_eV": null, "lower_mark_eV": null, "upper_mark_eV": -2.0}, "Sc 3d": {"electrons_per_atom": 1.5, "centre_eV": null, "lower_mark_eV": null, "upper_mark_eV": -0.8}, "Se 4p": {"electrons_per_atom": 4.9, "centre_eV": -1.74, "lower_mark_eV": -3.5, "upper_mark_eV": -0.6}}, "shares_within_0.3_eV_of_the_valence_band_top_percent": {"Se 4p": 83, "Bi 6s": 11, "Sc 3d": 2, "Bi 6p": 1, "the rest": 2}, "shares_within_0.3_eV_of_the_conduction_band_bottom_percent": {"Bi 6p": 58, "Se 4p": 20, "Sc 3d": 3, "the rest": 19}, "shares_of_the_highest_filled_state_percent": {"Se 4p": 86, "Bi 6s": 12, "the rest": 2}, "shares_of_the_lowest_empty_state_percent": {"Bi 6p": 59, "Se 4p": 18, "the rest": 24}}, "ground_state": {"method": "r²SCAN+rVV10", "program": "our DFT code", "energy_above_hull_meV_per_atom": 5, "magnetic_order": "none"}, "notes_on_the_results": {"notes": ["Part of Bi 6p lies far down, among the s bands, which pull its lower mark down to −10.4 eV, and can pull its centre too, which comes out at −3.67 eV, so neither is given as a value.", "Part of Sc 3d lies far down, among the s bands, which pull its lower mark down to −7.8 eV, and can pull its centre too, which comes out at −1.93 eV, so neither is given as a value.", "The highest energy at which K 3p holds most of the states is −13.22 eV, with no empty range between that and the next filled states."]}, "run_times": {"this_property": ["Our DFT code, r²SCAN+rVV10 single point with density of states (12 atoms, 4×4×4 k-mesh, 648-point k-mesh for the density of states): 49 s on 16 vCPUs (Intel Xeon)."]}}